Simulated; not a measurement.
{"material": "amorphous SiO₂/largely crystalline HfO₂ with an oxide layer of 75% Ho and 25% Ba", "family": "dipole layers between amorphous silica and largely crystalline hafnia", "design": {"dopant": "Ba", "codopant": "Ho", "share": 75}, "added_cations_1e14_per_cm2": {"Ba": 1.81, "Ho": 5.44}, "method": "Learned potentials made this structure. NEP89 quenched the two films, and PET-MAD relaxed them, and then, with every mass set to 25 u, melted the middle of the stack at 5000 K, held it at 3200 K for 4.5 ps, cooled it to 1400 K in 9 ps and then to 100 K, and relaxed it. r²SCAN in our DFT code at 500 eV (PAW, Γ point, dipole correction) then relaxed it for up to 12 steps, towards 0.12 eV/Å. Atoms tagged 0 stayed where the potentials put them, and those tagged 2 moved as one body. The undoped stacks' and crystalline oxides' values were calculated beforehand in our DFT code, with the same PAW files. A threshold shift is the vacuum step of a blank, which is the same stack with a layer of HfO₂, less this stack's. The learned potential is poor for open 4f shells, so it melted Y in place of Ho, and only the DFT relaxation tells the two apart. There Ho is trivalent, with its 4f electrons held in the core, so their levels are left out of the gap.", "check_against_measurements": "This method missed its check: for six elements, differences between mean shifts were 0.32 V off, where 0.25 was allowed and predicting no change gives 0.44. That supports a large change's direction, and not its size. The other quantities are unchecked. No measured shift was compared for Ba. No measured shift was compared for Ho.", "limits": "There is no silicon channel, gate metal or fixed charge, and the layer was put at the interface by hand. The potentials have no explicit long-range electrostatics. PET-MAD's energies favour large dipoles more than r²SCAN's do, so it probably exaggerates differences between layers. The slab's free faces can set its gap. The melt's height is fixed by an assumed volume for each oxide, which the added thickness mostly repeats.", "note": "This is one small glass. Its step scatters from glass to glass by 0.6 to 1.2 V, depending on the layer, so only the mean of many is a prediction. A state's shares are as our DFT code divides it among the atoms, and another division would give other shares.", "caution": "Some of these results are doubtful; see the notes after them.", "zero_of_the_shifts": "The blank only adds HfO₂ to HfO₂, which should shift nothing, yet its vacuum step lies 0.26 ± 0.05 V from that of the stack with no layer, for an unknown cause. So the zero of these shifts is unsure by about that much, and those from the blank were mostly more negative than the measured ones.", "threshold_shift_of_all_cells_V": {"mean": -0.553, "standard_error": 0.078, "cells": 128, "mean_from_the_stack_with_no_layer": -0.289}, "r2SCAN": {"vacuum_step_hafnia_less_silica_eV": -1.004, "slab_gap_eV": 4.41, "highest_filled_state_shares": {"O": 0.95, "Si": 0.0, "Hf": 0.04, "Ho": 0.0, "Ba": 0.0}, "lowest_empty_state_shares": {"O": 0.45, "Si": 0.01, "Hf": 0.52, "Ho": 0.01, "Ba": 0.01}, "threshold_shift_V": -0.614, "largest_force_left_eV_per_angstrom": 0.084, "dopants": {"Ba": {"effective_coordination_number": 6.52, "oxygen_bond_angstrom": 2.78, "share_of_its_oxygens_on_Si": 0.46, "share_of_its_oxygens_on_Hf": 0.54}, "Ho": {"effective_coordination_number": 5.34, "oxygen_bond_angstrom": 2.253, "share_of_its_oxygens_on_Si": 0.46, "share_of_its_oxygens_on_Hf": 0.58}}, "Si_O_Si_bridges": 42, "oxygens_on_one_Si": 12, "O_O_bonds": 0}, "structure_from_the_learned_potentials": {"cell_angstrom": [10.5, 10.5, 29.0], "elements": "O O O O Si O Si O O O O O Si O O Si Si Si O Si Si O O O Si O Si O O Si O O O Si O O O O O Si Si O O Si O O O O O Si Si O O O O O O Si Si O Si O O O Si Si O O Si O O Si O O Hf Hf O O O O O O O O O Hf Hf O Hf O Hf Hf Hf Hf O O Hf O Hf O O O O O O O O Hf Hf O Hf Hf Hf O O O Hf O O O O O O Hf O Hf O O O O O O Hf Hf O O O Hf O O O O Hf Hf Ho O Ba O Ho Ho Ho O O Ho O O O O O O O Ba Ho", "tags": "1011000011011110101110010000111011011111000100010111010000001110010100101121121211222112121112222122121112122222112222212112111112122121111222121111111111111111111", "positions_angstrom": [[4.063, 7.963, 10.323], [8.443, 6.073, 7.668], [8.428, 1.355, 14.407], [5.227, 10.007, 11.591], [9.724, 2.888, 8.149], [2.887, 0.908, 7.854], [4.263, 3.494, 6.821], [10.034, 6.24, 5.658], [0.77, 9.192, 9.99], [4.379, 2.34, 12.462], [4.219, 4.968, 6.155], [9.705, 6.484, 10.212], [3.65, 1.757, 9.019], [5.068, 5.548, 9.95], [0.745, 6.169, 12.289], [7.697, 0.242, 5.679], [2.877, 2.346, 11.823], [8.454, 5.959, 6.035], [7.264, 1.264, 11.145], [2.123, 5.428, 11.882], [6.359, 5.636, 10.934], [3.634, 6.554, 8.016], [2.22, 6.694, 5.852], [9.983, 0.402, 11.571], [1.938, 1.7, 6.767], [7.77, 4.581, 5.444], [6.352, 8.117, 5.938], [4.83, 7.526, 5.794], [7.577, 5.179, 9.95], [6.048, 0.368, 10.489], [9.054, 2.708, 12.139], [3.028, 2.708, 6.065], [8.913, 8.819, 8.812], [8.936, 5.554, 9.142], [8.655, 2.882, 6.962], [9.247, 1.93, 9.431], [6.261, 7.248, 11.502], [3.09, 5.79, 13.14], [2.696, 1.849, 10.311], [8.956, 1.596, 11.0], [7.491, 9.409, 8.322], [9.236, 10.458, 5.235], [0.541, 7.594, 7.753], [0.318, 9.42, 11.563], [6.641, 9.567, 5.206], [3.904, 3.24, 8.414], [10.012, 4.357, 8.784], [6.726, 9.703, 9.663], [6.643, 8.289, 7.521], [3.813, 6.499, 9.619], [6.366, 3.666, 16.33], [4.413, 8.291, 13.1], [7.672, 0.173, 7.313], [9.686, 8.338, 11.979], [0.144, 10.117, 7.52], [0.609, 8.67, 5.352], [5.844, 3.1, 6.65], [0.024, 8.908, 8.601], [0.727, 7.261, 6.152], [7.322, 1.73, 5.127], [9.726, 6.705, 11.857], [2.162, 1.364, 12.891], [2.525, 5.858, 10.379], [1.306, 0.767, 5.595], [0.179, 10.134, 5.89], [4.996, 8.335, 11.613], [0.671, 2.4, 7.568], [8.657, 6.077, 12.825], [3.73, 6.478, 6.419], [7.495, 7.1, 5.392], [5.084, 1.2, 9.516], [7.357, 3.101, 6.033], [4.204, 0.016, 17.864], [0.675, 0.219, 15.429], [7.336, 7.227, 23.445], [1.154, 3.562, 19.553], [0.794, 3.523, 14.66], [8.484, 1.978, 23.873], [7.793, 7.291, 19.443], [8.81, 3.729, 22.06], [7.744, 4.516, 16.423], [0.203, 4.083, 17.926], [3.233, 5.474, 23.871], [0.836, 3.725, 21.867], [0.797, 8.977, 23.826], [0.36, 0.366, 19.602], [8.498, 8.967, 18.506], [8.485, 8.976, 23.873], [4.919, 3.561, 19.534], [6.084, 3.73, 21.86], [0.153, 9.01, 16.345], [3.944, 0.524, 13.891], [0.51, 7.134, 19.572], [7.336, 3.728, 23.447], [3.239, 8.981, 23.87], [6.043, 8.979, 23.814], [4.675, 8.98, 22.34], [1.662, 1.734, 18.781], [9.927, 8.978, 22.351], [3.238, 1.978, 23.869], [5.875, 0.853, 14.118], [3.555, 3.728, 22.052], [4.83, 9.018, 20.28], [2.206, 6.792, 18.687], [9.977, 7.569, 17.877], [3.56, 7.228, 22.06], [4.169, 1.858, 20.272], [4.675, 1.98, 22.34], [7.339, 0.226, 23.446], [0.794, 1.979, 23.828], [9.927, 1.979, 22.352], [2.089, 3.726, 23.45], [5.406, 0.372, 19.467], [1.523, 9.267, 12.598], [8.808, 7.231, 22.055], [6.039, 5.478, 23.817], [2.089, 7.228, 23.451], [6.086, 7.226, 21.858], [0.838, 7.23, 21.866], [5.129, 5.5, 20.165], [3.559, 0.23, 22.053], [3.7, 7.185, 15.958], [6.565, 9.49, 18.413], [2.094, 0.227, 23.452], [10.125, 8.914, 20.184], [5.906, 7.38, 19.76], [5.084, 7.167, 17.954], [10.176, 2.198, 20.266], [9.115, 0.335, 18.773], [0.791, 5.482, 23.818], [3.03, 4.166, 18.996], [8.481, 5.48, 23.87], [4.672, 5.477, 22.342], [4.69, 8.809, 16.732], [6.043, 1.98, 23.814], [6.187, 9.105, 15.586], [10.34, 5.381, 20.194], [3.534, 5.819, 17.588], [6.381, 2.156, 19.237], [8.812, 0.228, 22.06], [0.837, 0.227, 21.871], [6.086, 0.227, 21.86], [7.246, 0.417, 15.616], [9.923, 5.481, 22.346], [6.78, 2.716, 13.091], [5.631, 3.913, 14.875], [8.333, 3.847, 19.005], [5.276, 4.187, 17.545], [2.363, 0.854, 16.878], [2.477, 7.788, 14.056], [3.13, 3.868, 14.461], [0.678, 7.368, 15.351], [2.125, 3.786, 11.995], [0.242, 5.087, 16.004], [2.445, 4.906, 16.208], [3.454, 1.86, 15.243], [8.695, 9.47, 16.454], [1.165, 9.734, 17.962], [6.666, 2.059, 16.555], [6.26, 4.659, 12.192], [3.334, 9.708, 15.326], [6.648, 6.539, 14.21], [0.02, 1.692, 13.803]]}, "structure_after_r2SCAN": {"cell_angstrom": [10.5, 10.5, 29.0], "elements": "O O O O Si O Si O O O O O Si O O Si Si Si O Si Si O O O Si O Si O O Si O O O Si O O O O O Si Si O O Si O O O O O Si Si O O O O O O Si Si O Si O O O Si Si O O Si O O Si O O Hf Hf O O O O O O O O O Hf Hf O Hf O Hf Hf Hf Hf O O Hf O Hf O O O O O O O O Hf Hf O Hf Hf Hf O O O Hf O O O O O O Hf O Hf O O O O O O Hf Hf O O O Hf O O O O Hf Hf Ho O Ba O Ho Ho Ho O O Ho O O O O O O O Ba Ho", "tags": "1011000011011110101110010000111011011111000100010111010000001110010100101121121211222112121112222122121112122222112222212112111112122121111222121111111111111111111", "positions_angstrom": [[4.072, 8.01, 10.245], [8.443, 6.073, 7.668], [8.17, 1.597, 14.277], [5.212, 9.988, 11.583], [9.724, 2.888, 8.149], [2.887, 0.908, 7.854], [4.263, 3.494, 6.821], [10.034, 6.24, 5.658], [0.75, 9.246, 9.981], [4.142, 2.522, 12.345], [4.219, 4.968, 6.155], [9.615, 6.479, 10.266], [3.601, 1.772, 9.02], [4.971, 5.538, 9.999], [0.739, 6.394, 12.268], [7.697, 0.242, 5.679], [2.648, 2.497, 11.701], [8.454, 5.959, 6.035], [7.18, 1.313, 11.115], [2.011, 5.528, 11.76], [6.327, 5.676, 10.882], [3.634, 6.554, 8.016], [2.22, 6.694, 5.852], [9.891, 0.488, 11.54], [1.938, 1.7, 6.767], [7.77, 4.581, 5.444], [6.352, 8.117, 5.938], [4.83, 7.526, 5.794], [7.508, 5.167, 9.877], [6.001, 0.364, 10.481], [8.94, 2.825, 12.026], [3.028, 2.708, 6.065], [8.91, 8.809, 8.806], [8.912, 5.543, 9.148], [8.655, 2.882, 6.962], [9.186, 1.934, 9.388], [6.302, 7.297, 11.379], [3.028, 5.798, 12.984], [2.554, 1.883, 10.226], [8.857, 1.66, 10.951], [7.491, 9.409, 8.322], [9.236, 10.458, 5.235], [0.541, 7.594, 7.753], [0.267, 9.535, 11.531], [6.641, 9.567, 5.206], [3.904, 3.24, 8.414], [10.012, 4.357, 8.784], [6.725, 9.736, 9.651], [6.643, 8.289, 7.521], [3.775, 6.539, 9.603], [5.988, 3.82, 16.121], [4.385, 8.138, 13.001], [7.672, 0.173, 7.313], [9.629, 8.454, 11.936], [0.144, 10.117, 7.52], [0.609, 8.67, 5.352], [5.844, 3.1, 6.65], [0.024, 8.908, 8.601], [0.727, 7.261, 6.152], [7.322, 1.73, 5.127], [9.673, 6.819, 11.894], [1.914, 1.551, 12.784], [2.409, 5.989, 10.272], [1.306, 0.767, 5.595], [0.179, 10.134, 5.89], [4.996, 8.328, 11.554], [0.671, 2.4, 7.568], [8.711, 6.2, 12.976], [3.73, 6.478, 6.419], [7.495, 7.1, 5.392], [5.005, 1.19, 9.548], [7.357, 3.101, 6.033], [3.931, 0.258, 17.595], [0.429, 0.432, 15.232], [6.936, 7.524, 23.123], [0.764, 3.84, 19.216], [0.623, 3.698, 14.458], [8.084, 2.274, 23.551], [7.469, 7.469, 19.111], [8.41, 4.026, 21.738], [7.31, 4.752, 16.161], [-0.153, 4.41, 17.596], [2.833, 5.771, 23.548], [0.436, 4.022, 21.545], [0.397, 9.274, 23.503], [-0.052, 0.66, 19.284], [8.21, 9.153, 18.183], [8.085, 9.272, 23.551], [4.579, 3.822, 19.307], [5.684, 4.027, 21.538], [-0.081, 9.182, 16.067], [3.658, 0.716, 13.76], [0.229, 7.432, 19.293], [6.936, 4.024, 23.124], [2.839, 9.278, 23.547], [5.643, 9.276, 23.492], [4.275, 9.276, 22.018], [1.249, 2.002, 18.444], [9.527, 9.275, 22.029], [2.838, 2.275, 23.547], [5.621, 1.013, 13.96], [3.155, 4.024, 21.73], [4.476, 9.308, 19.963], [1.936, 7.074, 18.448], [9.7, 7.771, 17.583], [3.16, 7.525, 21.738], [3.812, 2.095, 19.943], [4.275, 2.276, 22.017], [6.939, 0.523, 23.124], [0.394, 2.276, 23.506], [9.527, 2.276, 22.03], [1.689, 4.023, 23.128], [5.14, 0.664, 19.189], [1.508, 9.43, 12.527], [8.408, 7.528, 21.732], [5.638, 5.775, 23.495], [1.689, 7.524, 23.128], [5.686, 7.523, 21.536], [0.438, 7.527, 21.544], [4.716, 5.82, 19.841], [3.158, 0.527, 21.731], [3.447, 7.382, 15.756], [6.269, 9.712, 18.155], [1.693, 0.524, 23.129], [9.725, 9.192, 19.864], [5.589, 7.679, 19.466], [4.849, 7.36, 17.666], [9.768, 2.49, 19.934], [8.757, 0.568, 18.371], [0.391, 5.779, 23.496], [2.664, 4.4, 18.744], [8.081, 5.777, 23.547], [4.272, 5.774, 22.02], [4.436, 9.026, 16.509], [5.643, 2.277, 23.491], [5.942, 9.276, 15.381], [10.016, 5.688, 19.874], [3.258, 6.052, 17.389], [6.083, 2.473, 19.034], [8.411, 0.524, 21.738], [0.437, 0.524, 21.548], [5.686, 0.524, 21.538], [6.984, 0.596, 15.448], [9.523, 5.778, 22.023], [6.608, 2.798, 12.999], [5.266, 4.016, 14.669], [7.962, 4.365, 18.694], [4.917, 4.382, 17.314], [2.069, 1.017, 16.696], [2.369, 7.836, 13.865], [2.935, 4.001, 14.33], [0.516, 7.558, 15.107], [1.843, 3.906, 11.763], [0.068, 5.344, 15.664], [2.204, 5.146, 15.97], [3.22, 2.009, 15.128], [8.447, 9.609, 16.14], [0.853, 9.924, 17.733], [6.343, 2.237, 16.37], [6.286, 4.76, 12.176], [3.075, 9.846, 15.1], [6.496, 6.632, 14.197], [-0.202, 1.906, 13.686]]}, "notes_on_the_results": {"known_limit": "Where our DFT code holds a lanthanide's 4f shell in the core, it uses pslibrary's PAW files with an added f projector. That projector was set by agreement with VASP, so a repeat in VASP isn't wholly independent. "}, "run_times": ["melt and quench of 2 cells with the learned potential PET-MAD, 64 runs (163 atoms): 2,783 to 5,676 s each on 4 vCPUs (AMD EPYC, Intel Xeon).", "r²SCAN relaxation in our DFT code, 128 runs (163 atoms): 131 to 1,271 s each on 16 vCPUs (AMD EPYC, Intel Xeon).", "HSE06 single point in our DFT code, 4 runs (163 atoms): 660 to 1,453 s each on 16 vCPUs (Intel Xeon)."]}